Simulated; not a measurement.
{"formula": "K3InSb2", "space_group": "Ibam", "property": "relaxed structure and formation energy", "method": {"name": "r²SCAN+rVV10", "program": "dft"}, "notes": ["The values with spin–orbit coupling rest on a further run, with no atom moved. All the others leave it out.", "The hull is built from a list of measured and predicted phases of these elements, in the same method. Most of those were relaxed by a learned potential and then loosely by DFT, which in a few left the potential's cell as it was.", "A label such as K1 counts that element's sites, in the structure's order.", "The formation energy is relative to bcc K, fcc In and rhombohedral Sb.", "Our list of phases has no other structure of this formula, so none was compared.", "Without spin–orbit coupling, a narrow gap in r²SCAN+rVV10 of a compound of Sb, Te, Hg or Tl can be too wide as well as too narrow.", "With spin–orbit coupling a gap in r²SCAN+rVV10 is usually too narrow, so it needn't be nearer the real one than the gap without."], "structure": {"cell": {"a": 8.242, "b": 15.346, "c": 7.378}, "sites": [["K", "4a", 0, 0, 0.25], ["K", "8j", 0.2035, 0.3248, 0], ["In", "4b", 0.5, 0, 0.25], ["Sb", "8j", 0.1975, 0.6017, 0]], "relaxed_in": "r²SCAN+rVV10", "before_relaxation": {"source": "a calculated one, made by putting other elements into a structure from the Materials Project or the Crystallography Open Database and relaxing it with the learned potential PET-OMat", "space_group": "Ibam", "cell": {"a": 8.527, "b": 15.598, "c": 7.471}, "sites": [["K", "4a", 0, 0, 0.25], ["K", "8j", 0.1874, 0.3202, 0], ["In", "4b", 0.5, 0, 0.25], ["Sb", "8j", 0.1971, 0.5999, 0]]}}, "values": {"formation_energy_eV_per_atom": -0.565, "energy_above_hull_meV_per_atom": 0, "cohesive_energy_eV_per_atom": 2.4, "band_gap_eV": 1.16, "gap_is_direct": false, "least_direct_gap_eV": 1.22, "density_g_per_cm3": 3.39, "volume_Å3_per_atom": 38.88, "magnetic_order": "none", "formation_energy_with_spin_orbit_eV_per_atom": -0.566, "band_gap_with_spin_orbit_eV": 1.01, "least_direct_gap_with_spin_orbit_eV": 1.06, "dimensions_of_bonding": 3, "is_polar": false, "nearest_neighbours_Å": {"In–Sb": 2.91, "K–Sb": 3.47}, "neighbours": {"K1": "4 Sb at 3.47 Å and 6 K (2 at 3.69 and 4 at 4.07 Å)", "K2": "5 Sb at 3.49 to 4.25 Å, 2 In at 3.67 Å and 4 K (2 at 4.07 and 2 at 4.41 Å) [1 more Sb at 5.06 Å]", "In": "4 Sb at 2.91 Å and 4 K at 3.67 Å", "Sb": "2 In at 2.91 Å (79° apart) and 6 K at 3.47 to 3.86 Å [1 more K at 4.25 Å]"}, "shortest_distances_of_other_pairs_Å": {"In–In": 3.69}, "lowest_mixture_of_other_formulas": [{"formula": "K6InSb3", "space_group": "P1", "share_of_atoms": 0.556, "formation_energy_eV_per_atom": -0.58, "structure_is_by_analogy": true}, {"formula": "K3In2Sb3", "space_group": "Cmce", "share_of_atoms": 0.444, "formation_energy_eV_per_atom": -0.524, "structure_is_by_analogy": true}], "energy_above_that_mixture_meV_per_atom": -9}, "notes_on_the_results": {"notes": ["DFT reaches this structure both by itself and after a learned potential has taken the relaxation's first steps. No distortion of lower symmetry was looked for, except any that an order of spins or orbitals brings, so the crystal may be unstable against one.", "The relaxed crystal is itself among the listed phases, one built by analogy with a form of K₃InP₂.", "No moments survive from a start with parallel spins.", "The band gap is indirect, from the zone-boundary point k = (0, 1, 0) to a point near k = (0, 1, 0.24). At their nearest, the two edges' k-points lie 0.21 Å⁻¹ apart. The least direct gap lies at Γ. Here k is in the reciprocal axes of the conventional cell."], "on_the_method": {"known_error": "On compounds with a large volume per atom in our tests, it missed measured formation enthalpies by 0.06 eV per atom and volumes by 1.7% on average. Its competing phases and elements may have used any of our builds. Put on one zero, their energies agreed within 0.13 meV per atom in nine of ten, but about one magnetic run in fifty ended in another state."}}, "run_times": {"relaxation_and_ground_state": ["The learned potential PET-MAD, first guess at the structure, which DFT may not use (12 atoms): 12 s on 4 vCPUs (Intel Xeon).", "r²SCAN+rVV10 single point, 3 runs (12 atoms): from 7 s (16 k-points) to 48 s (3×3×3 k-mesh, spin-polarised) on 4 vCPUs, summing to 78 s.", "r²SCAN+rVV10 relaxation, 2 runs (12 atoms): 8 s (3×3×3 k-mesh, 6 steps) and 9 s (96 k-points, 2 steps) on 16 vCPUs (AMD EPYC).", "r²SCAN+rVV10 relaxation (12 atoms, 16 k-points, 5 steps): 16 s on 4 vCPUs (Intel Xeon).", "r²SCAN+rVV10 single point with band energies, 2 runs (12 atoms, 3×3×3 k-mesh): 7 s (bands at 46 k-points) and 13 s (bands at 60 k-points) on 16 vCPUs (AMD EPYC).", "r²SCAN+rVV10 single point with band energies (12 atoms, 3×3×3 k-mesh, bands at 18 k-points): 29 s on 4 vCPUs (Intel Xeon).", "r²SCAN+rVV10+SOC single point with band energies, 2 runs (12 atoms, 16 k-points): 9 s (bands at 9 k-points) and 17 s (with a search for the band edges over many further k-points) on 16 vCPUs (AMD EPYC).", "Together these used 26 vCPU-minutes."]}}